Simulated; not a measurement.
{"formula": "Y2ZrZn6", "space_group": "P6/mmm", "property": "plasma frequency and Fermi velocity", "method": {"name": "r²SCAN", "program": "The DFT code and BoltzTraP2 26.3.1", "known_error": "In our tests on 28 metals, its plasma frequencies missed the measured ones by 13% in the median and were mostly too high, most of all in the magnets Fe and FeSn, at 1.7 and 2.6 times the measured."}, "notes": ["BoltzTraP2 interpolated the bands from 266 irreducible k-points. The sums over the Fermi surface are at 300 K, without spin–orbit coupling. The plasma frequency is Drude's, unscreened. All electrons are taken to have one mean free path λ, which isn't calculated. Correlations that make electrons heavier are left out.", "These are the figures of the magnetic order that is given, and can change much with that order.", "The remaining notes are on the crystal's structure and ground state.", "r²SCAN can give a metal moments that are too large, or that the real one lacks, and can choose the wrong order."], "values": {"plasma_frequency_eV": 4.32, "rms_fermi_velocity_1e5_m_per_s": 5.29, "resistivity_times_mean_free_path_1e-16_ohm_m2": 14.6, "lowest_plasma_frequency_eV": 3.48, "highest_plasma_frequency_eV": 5.63, "resistivity_times_mean_free_path_along_best_axis_1e-16_ohm_m2": 8.13, "resistivity_times_mean_free_path_along_worst_axis_1e-16_ohm_m2": 24.1, "spin_polarisation_of_current_percent": -7}, "structure": {"cell": {"a": 7.586, "c": 3.4}, "sites": [["Y", "2c", "1/3", "2/3", 0], ["Zr", "1a", 0, 0, 0], ["Zn", "6k", 0.3277, 0, 0.5]], "relaxed_in": "r²SCAN", "starting_structure": "a calculated one from the Alexandria database"}, "ground_state": {"method": "r²SCAN", "program": "dft", "energy_above_hull_meV_per_atom": 35, "magnetic_order": "ferromagnetic"}, "notes_on_the_results": {"notes": ["The plasma frequency is 3.48 eV in the ab plane and 5.63 along c, with a root mean square of 4.32.", "The resistivity times λ is 24.1 × 10⁻¹⁶ Ω m² in the ab plane and 8.13 along c, with a harmonic mean of 14.6.", "The mean plasma frequency is 2.95 eV for the majority spin and 3.16 eV for the minority spin, which add in squares. In these sums the two spins have 0.20 and 0.28 states per eV and atom, with root-mean-square velocities of 5.57 and 5.08 × 10⁵ m/s. With one relaxation time, the current's spin polarisation is 7%, in favour of the minority spin."]}, "run_times": {"this_property": ["r²SCAN single point with band energies, 5 runs (9 atoms, 720 k-points, spin-polarised): from 14 s (bands at 56 k-points) to 28 s (bands at 320 k-points) on 16 vCPUs (AMD EPYC), summing to 1.7 min.", "BoltzTraP2, band interpolation and Boltzmann transport, 3 runs (9 atoms): from 9 s (16 bands, 120 irreducible k-points) to 11 s (17 bands, 266 irreducible k-points) on 4 vCPUs (AMD EPYC), summing to 30 s.", "Together these used 29 vCPU-minutes."]}}